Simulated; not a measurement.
{"formula": "TlCu7S4", "space_group": "P4/n", "property": "band gap", "method": {"name": "HSE06, without phonons or spin–orbit coupling, but for the values that name the coupling", "program": "dft", "known_error": "In our tests on 80 compounds of Cu or Ag, HSE06 missed the measured gap by 0.35 eV on average, and was usually too narrow."}, "notes": ["The change that spin–orbit coupling makes to the gap is from HSE06 made self-consistent with it."], "structure": {"origin_choice": 2, "cell": {"a": 10.184, "c": 7.612}, "sites": [["Tl", "2c", 0.25, 0.25, 0.1017], ["Tl", "2c", 0.25, 0.25, 0.6064], ["Cu", "4d", 0, 0, 0], ["Cu", "8g", 0.0165, 0.5603, 0.6573], ["Cu", "8g", 0.1036, 0.7163, 0.3999], ["Cu", "8g", 0.1119, 0.7258, 0.8968], ["S", "8g", 0.0153, 0.8104, 0.6434], ["S", "8g", 0.0125, 0.8142, 0.1436]], "relaxed_in": "r²SCAN", "starting_structure": "a calculated one from the Materials Project"}, "values": {"band_gap_eV": 1.57, "gap_type": "indirect", "valence_top_at": "Γ", "conduction_bottom_at": "Z", "least_direct_gap_eV": 1.83, "least_direct_gap_at": "Z", "band_gap_with_spin_orbit_eV": 1.57, "least_direct_gap_with_spin_orbit_eV": 1.76}, "ground_state": {"method": "r²SCAN", "program": "dft", "energy_above_hull_meV_per_atom": 26, "band_gap_eV": 0.85, "band_gap_with_spin_orbit_eV": 0.85, "magnetic_order": "none"}, "run_times": {"this_property": ["HSE06 single point with band energies (48 atoms, 8 k-points, bands at 4 k-points): 75 s on 32 vCPUs (Intel Xeon).", "HSE06 single point (48 atoms, 8 k-points): 45 s on 32 vCPUs (Intel Xeon).", "HSE06+SOC single point (48 atoms, 8 k-points): 8.7 min on 32 vCPUs (Intel Xeon).", "Together these used 5.7 vCPU-hours."]}}